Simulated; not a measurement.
{"formula": "SrCu2GeS4", "space_group": "P3_221", "property": "point defect", "of": {"defect": "Cu on Sr's site"}, "method": {"name": "r²SCAN supercell at one k-point, searched from several starting structures in PBEsol, corrected for its size, and set against HSE06's band edges", "program": "VASP 6.6.1, with our DFT code for the band edges and the permittivity, and pydefect 0.10.1 for the correction", "known_error": "This sort of defect wasn't checked systematically, but donors' levels deeper than 0.1 eV were 0.4 eV from measured ones on average, and anion vacancies' 0.6 eV; formation energies were 0.5 eV off for Schottky and Frenkel pairs, nearly all in halides, and a like calculation of neutral oxygen vacancies was 0.8 eV off."}, "notes": ["Charges from +1 to −3 were calculated, in a supercell of 72 atoms whose images lie 10.6 Å apart. There, at one mean-value k-point, away from Γ, VASP relaxed 17 defect structures with PBEsol, and then, with r²SCAN, the best at each charge that the defect held. A relaxation stops, often at its first step in the second functional, once it is predicted to gain under 4 meV more in the first or 8 meV in the second, and that gain is counted. One that runs out of steps may have up to 50 meV left. The size correction (after Kumagai and Oba) uses a static permittivity of 10.7 to 11.0 by axis.", "Where Cu has a partly filled d or f shell, its levels are less sure, since r²SCAN misplaces such a shell.", "The remaining notes are on the crystal's structure and ground state.", "r²SCAN puts Cu's and Ag's filled d levels too high, so such a compound's gap is typically 0.6 to 1.1 eV too narrow, and can close."], "caution": "Some of these results are doubtful; see the notes after them.", "structure": {"cell": {"a": 6.138, "c": 15.208}, "sites": [["Sr", "3a", 0.4454, 0, "2/3"], ["Cu", "6c", 0.0752, 0.4237, 0.5782], ["Ge", "3b", 0.2854, 0, "1/6"], ["S", "6c", 0.0371, 0.5277, 0.948], ["S", "6c", 0.1022, 0.7674, 0.5022]], "relaxed_in": "r²SCAN", "starting_structure": "a measured one from the Crystallography Open Database"}, "values": {"host_band_gap_eV": 2.39, "stable_charges": [0, -1, -3], "further_charges_may_be_stable": true, "transition_levels": [{"charges": "0/-1", "above_valence_band_eV": 0.03, "below_conduction_band_eV": 2.36, "kind": "probably a shallow acceptor"}, {"charges": "-1/-3", "above_valence_band_eV": 1.99, "below_conduction_band_eV": 0.39}], "formation_energy_with_fermi_level_at_valence_band_top_eV": {"0": 2.46, "-1": 2.49, "-3": 6.47}, "formation_energy_with_fermi_level_in_mid_gap_eV": 1.29, "growth_for_these_energies": {"favours_the_defect": "most", "chemical_potentials_from_elements_at_0_K_eV": {"Cu": 0.0, "Sr": -4.12}, "in_equilibrium_with": ["solid Cu₃GeS₄ from Alexandria"]}, "opposite_growth": {"chemical_potentials_from_elements_at_0_K_eV": {"Cu": -0.12, "Sr": -4.14}, "in_equilibrium_with": ["elemental Ge", "solid SrS from the Materials Project", "solid Sr₂GeS₄ from the Materials Project"], "adds_to_formation_energy_eV": 0.11}, "unpaired_electrons": {"0": 1, "-1": 0, "-3": 0}}, "ground_state": {"method": "r²SCAN", "program": "our DFT code", "energy_above_hull_meV_per_atom": 0, "magnetic_order": "none"}, "notes_on_the_results": {"notes": ["Aligned by the mean electrostatic potential, HSE06's valence-band top lies 0.65 eV below r²SCAN's, and its conduction-band bottom 0.19 eV above r²SCAN's, whose gap is 1.54 eV with the supercell's settings. Unless it is said below, a deep level stays put while those edges move, so its depth changes by that edge's shift.", "The level (−1/−3) is where those two charges cross, but the charge −2 may be stable between them, since the search for a trapped hole found only one that has at most a quarter of its orbital on any one atom, and whose depth this method can't give. Such a carrier can still be a small polaron that one atom shares with its neighbours. By r²SCAN or r²SCAN+rVV10, with the self-interaction taken out, most that we examined had over two thirds of their orbital on seven atoms. The charge of −1 may not be stable at all, since the state at a charge of −2 may lie lower. At a charge of 0 the hole has a wide orbital made of the band's own states, so that hole's energy is counted from the valence-band top, and moves with it from r²SCAN to HSE06.", "At a charge of −1, it has 3 S at 2.27 to 2.39 Å and 3 Cu at 2.53 to 3.44 Å, where Sr had 8 S at 3.11 to 3.20 Å and 6 Cu at 3.38 to 3.76 Å (of which 3 Cu are now 3.98 to 4.22 Å away and 5 S are now 3.40 to 4.41 Å away), and lies 1.4 Å off the site. At a charge of 0, with one unpaired electron and 46% of the atoms' spin on seven Cu and one S, it has 3 S at 2.27 to 2.39 Å and 3 Cu at 2.60 to 3.37 Å, where Sr had 8 S at 3.11 to 3.20 Å and 6 Cu at 3.38 to 3.76 Å (of which 3 Cu are now 4.05 to 4.16 Å away and 5 S are now 3.49 to 4.32 Å away), and lies 1.4 Å off the site. At a charge of −3, it has 3 S at 2.22 to 2.35 Å and 4 Cu at 2.41 to 3.88 Å, where Sr had 8 S at 3.11 to 3.20 Å and 6 Cu at 3.38 to 3.76 Å (of which 2 Cu are now 4.16 to 4.26 Å away and 5 S are now 3.36 to 4.58 Å away), and lies 1.5 Å off the site, and one S atom has moved 1.5 Å off its site.", "These further numbers aren't settled. A state at a charge of −2 isn't counted, since a carrier might trap itself more deeply. If it is counted, then by r²SCAN's own states, at +1, 0, −1, −2 and −3, the metastable (−2/−3) lies 0.67 eV below the conduction-band bottom. At a charge of −2 the search for a trapped hole found one that is bound by 0.76 eV, but only 23% of it lies on its leading atom. The distortion that traps the hole costs 0.19 eV, so that its light would peak at 1.44 eV.", "With the Fermi level at the valence-band top, the formation energy is 2.70 eV at a charge of +1. By these runs that charge is never stable, and in a larger cell the defect may not keep it.", "With the Fermi level less than 0.23 eV below the conduction-band bottom its energy is below zero, so it would form until it had pushed the Fermi level back.", "The level (0/−1) is probably shallow, since nearly all of its depth is the correction for the cell's size. Only the nearest neighbours are listed, so longer bonds may be left out.", "The remaining notes are on the crystal's structure and ground state.", "The crystal's relaxation began in space group P3_2 with 24 atoms in the primitive cell, and ended within 0.03 Å of the higher symmetry of space group P3_221.", "An estimate puts this formula's other structure higher. It rests on a stored DFT result in ABINIT's r²SCAN, shifted by a fit to the scale of our DFT code's r²SCAN. Only the shift depends on a structure that a learned potential relaxed."]}, "run_times": {"this_property": ["Our DFT code, r²SCAN single point, 2 runs (24 atoms): 23 s (72 k-points) and 28 s (32 k-points) on 4 vCPUs.", "Our DFT code, HSE06 single point with band energies (24 atoms, 32 k-points, bands at 4 k-points): 4.4 min on 16 vCPUs (AMD EPYC).", "Our DFT code, r²SCAN single point with band energies (24 atoms, 50 k-points, bands at 4 k-points): 16 s on 16 vCPUs (AMD EPYC).", "Our DFT code, r²SCAN DFPT Γ-point phonons, permittivity and Born charges with their ground state (24 atoms, 36 k-points, further k-points of its own for the field's response): 4.0 min on 16 vCPUs (Intel Xeon).", "pydefect, finite-size charge corrections, 23 runs: 2 to 6 s each on 4 vCPUs, summing to 67 s.", "Its runs, timed or not, include those on the perfect crystal, and any on an element, but not those behind its hull of competing phases."]}}